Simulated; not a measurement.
{"formula": "PdGeF6", "space_group": "P-31c", "property": "electric field gradients and quadrupole couplings", "method": {"name": "r²SCAN", "program": "dft", "known_error": "In our tests on 74 crystals, none a known magnet or with a U, 83 quadrupole couplings lay typically 10% from the measured ones, but small ones can be far off, and in four salts with nearly degenerate d orbitals Fe's Mössbauer splittings were mostly 1.6 to 3 times too large."}, "notes": ["The gradients are for atoms at rest. Vzz is the tensor's principal value of largest size. A coupling is the size of eQVzz/h, for the isotope's tabulated quadrupole moment Q (Stone, IAEA, INDC(NDS)-0833, 2021).", "The gradients are those of the magnetic state, whose order, uneven filling of the orbitals or slight distortion can give a site a gradient or an asymmetry that the structure's symmetry forbids. Where it makes a site's atoms differ, the largest is given. An NQR line leaves out the hyperfine field of that order, which would split it.", "The remaining notes are on the crystal's structure and ground state.", "r²SCAN can choose the wrong magnetic order, or give one to a crystal that really has none."], "caution": "The crystal's structure or ground state is in some doubt; see the notes after the results.", "structure": {"cell": {"a": 4.915, "c": 9.289}, "sites": [["Pd", "2c", "1/3", "2/3", 0.25], ["Ge", "2b", 0, 0, 0], ["F", "12i", 0.0129, 0.3063, 0.6121]], "relaxed_in": "r²SCAN", "starting_structure": "a calculated one from the Alexandria database"}, "values": {"sites": {"Pd": {"Vzz_1e21_V_per_m2": null}, "Ge": {"Vzz_1e21_V_per_m2": -0.39, "asymmetry": 0.0, "Vzz_axis": "along c", "isotope": "73Ge", "quadrupole_coupling_size_MHz": 1.87, "highest_NQR_line_MHz": 0.312}, "F": {"Vzz_1e21_V_per_m2": 15.9, "asymmetry": 0.31}}}, "ground_state": {"method": "r²SCAN", "program": "dft", "energy_above_hull_meV_per_atom": 10, "magnetic_order": "antiferromagnetic"}, "notes_on_the_results": {"notes": ["In 10²¹ V/m², Vzz comes out as +0.59 (asymmetry 0.00) at Pd. That isn't given as a value, since it's what is left of large parts that cancel, on which our codes have disagreed.", "By Löwdin's projections, Ge's p orbital along the axis of Vzz holds 0.46 electrons, and the two across it 0.46 each on average. These counts move charge from anions to cations, so they compare only between sites with like neighbours, and to about 0.03 electron. In our tests an imbalance of under 0.2 electron followed the gradient poorly.", "The remaining notes are on the crystal's structure and ground state.", "The crystal lies 10 meV per atom above another structure of this formula, one from Alexandria in space group R-3.", "Without a U, the gap in r²SCAN of a compound with moments on an open d shell can be several times too narrow."]}, "run_times": {"this_property": ["r²SCAN single point with electric field gradients (16 atoms, 256 k-points, spin-polarised): 19 s on 16 vCPUs (AMD EPYC).", "r²SCAN single point (16 atoms, 256 k-points, spin-polarised): 18 s on 16 vCPUs (AMD EPYC).", "Together these used 9.9 vCPU-minutes."]}}